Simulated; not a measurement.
{"formula": "C6H8B2O4", "space_group": "P-1", "property": "effective masses", "method": {"name": "r²SCAN+rVV10 without spin–orbit coupling or phonons, as the bare bands' conductivity masses, averaged over each edge's carriers at 300 K", "program": "The DFT code and BoltzTraP2 26.3.1", "known_error": "We have no test on crystals of molecules, whose masses depend strongly on the functional, and whose real carriers often hop as small polarons."}, "notes": ["A carrier's mass is the harmonic mean over directions.", "The distance to the next band is the least at one k-point, among the states within 0.1 eV of the edge.", "Values are capped at 50 mₑ. A heavier mass is only rough, and the interpolation's noise can make it far too light.", "Coordinates of k are in the reciprocal axes of the conventional cell.", "The remaining notes are on the crystal's structure and ground state.", "In a crystal of molecules, the gap in r²SCAN+rVV10 was typically 35 to 45% narrower than by G₀W₀ in our tests."], "structure": {"cell": {"a": 4.895, "b": 5.102, "c": 7.268, "alpha": 107.58, "beta": 96.41, "gamma": 89.89}, "sites": [["C", "2i", 0.0068, 0.1327, 0.3551], ["C", "2i", 0.2098, 0.0503, 0.652], ["C", "2i", 0.2164, 0.1803, 0.5102], ["H", "2i", 0.2351, 0.4953, 0.0784], ["H", "2i", 0.3767, 0.0925, 0.7699], ["H", "2i", 0.3871, 0.3209, 0.5203], ["H", "2i", 0.3921, 0.7142, 0.8751], ["B", "2i", 0.0156, 0.2796, 0.1963], ["O", "2i", 0.216, 0.6939, 0.922], ["O", "2i", 0.2594, 0.3826, 0.1675]], "relaxed_in": "r²SCAN+rVV10", "starting_structure": "a measured one from the Crystallography Open Database"}, "values": {"electron_mass_mₑ": 1.4, "electron_masses_by_direction_mₑ": {"at 19° from b": 0.91, "along [1−1−1]": 1.8, "at 20° from [101]": 1.9}, "electron_density_of_states_mass_mₑ": 1.4, "effective_density_of_conduction_states_at_300_K_per_cm3": 4e+19, "conduction_bottom_at": "zone-boundary point k = (0.5, 0, 0)", "distance_to_the_next_conduction_band_eV": 1.68, "hole_mass_mₑ": 1.7, "hole_masses_by_direction_mₑ": {"at 7° from a": 0.74, "at 7° from b": 2.4, "normal to the ab plane": "over 50"}, "hole_density_of_states_mass_mₑ": 3.2, "effective_density_of_valence_states_at_300_K_per_cm3": 1.4e+20, "valence_top_at": "zone-boundary point k = (0.5, 0.5, −0.5)", "distance_to_the_next_valence_band_eV": 0.41}, "ground_state": {"method": "r²SCAN+rVV10", "program": "dft", "energy_above_hull_meV_per_atom": 170, "magnetic_order": "none"}, "notes_on_the_results": {"notes": ["Holes, whose edge lies at the zone-boundary point k = (0.5, 0.5, −0.5): 0.74 mₑ at 7° from a, 2.41 at 7° from b and 140 normal to the ab plane, with a harmonic mean of 1.68. Their density-of-states mass, with all bands and valleys, is 3.17 mₑ. At the edge's own wavevector, the next band lies 0.68 eV lower. Among the states within 0.1 eV of the edge, that vertical distance falls to about 0.41 eV.", "The remaining notes are on the crystal's structure and ground state.", "Its volume ends 8% smaller than in the measured structure from which it began. The calculation leaves out thermal and zero-point expansion."]}, "run_times": {"this_property": ["r²SCAN+rVV10 single point with band energies, 5 runs (20 atoms, 72 k-points): from 7 s (bands at 266 k-points) to 11 s (bands at 293 k-points) on 16 vCPUs, summing to 44 s.", "BoltzTraP2, band interpolation and Boltzmann transport (20 atoms, 2 bands, 681 irreducible k-points): 9 s on 4 vCPUs (AMD EPYC).", "Together these used 12 vCPU-minutes."]}}